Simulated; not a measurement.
{"formula": "MoFePt4", "space_group": "C2/m", "property": "magnetic ground state among collinear orders", "method": {"name": "r²SCAN", "program": "our DFT code", "known_error": "On metals of V to Ni other than oxides and halides in our tests, it told rightly whether a magnet has a net moment or is an antiferromagnet in 82 of 96, made strong magnets' net moments 14% too large on average, and gave moments to 13 of 22 that have no magnetic order. Its competing phases and elements may have used any of our builds. Put on one zero, their energies agreed within 0.13 meV per atom in nine of ten, but about one magnetic run in fifty ended in another state."}, "notes": ["The moments are spins alone, and a site's is that within a sphere whose radius is about 0.4 of its atom's shortest bond.", "A label such as Pt1 counts that element's sites, in the structure's order.", "The values with spin–orbit coupling rest on a further run, with no atom moved and the spins started along c. All the others leave it out.", "r²SCAN puts the magnetic metals Cr, Fe and Co too low in energy beside many of their compounds, so one that has been made can seem unstable, most of all where that element is among its competing phases.", "Plain r²SCAN's moments in the antiferromagnetic metals that we tested were about right where the measured ones are large, but 1 to 2 μB too high where those are about 2 μB or less. Plain r²SCAN also gives moments, small or large, to many metals that have no magnetic order."], "caution": "Some of these results are doubtful; see the notes after them.", "structure": {"cell": {"a": 4.739, "b": 8.366, "c": 4.748, "beta": 109.26}, "sites": [["Mo", "2a", 0, 0, 0], ["Fe", "2d", 0, 0.5, 0.5], ["Pt", "4g", 0, 0.337, 0], ["Pt", "4h", 0, 0.1609, 0.5]], "relaxed_in": "r²SCAN", "starting_structure": "a calculated one from the Alexandria database"}, "values": {"magnetic_order": "antiferromagnetic", "kind_of_order_is_decided_in_this_method": true, "net_moment_μB_per_formula_unit": 0.0, "site_moments_μB": {"Mo": [0.27, -0.27], "Fe": [3.34, -3.34], "Pt1": [0.11, -0.11, 0.08, -0.08], "Pt2": [0.11, -0.11, 0.07, -0.07]}, "with_spin_orbit": {"sizes_of_spin_moments_μB": {"Mo": 0.25, "Fe": 3.32}}, "without_it_on_the_same_k_points": {"sizes_of_spin_moments_μB": {"Mo": 0.26, "Fe": 3.34}}, "list_of_orders": [{"order": "the ground state's order (spins opposed in none of the Fe–Fe pairs at 4.75 Å and half at 4.81 Å)", "energy_meV_per_magnetic_atom": -4.9}, {"order": "parallel spins", "energy_meV_per_magnetic_atom": 0}, {"order": "spins opposed in none of the Fe–Fe pairs at 4.75 Å and all at 4.81 Å", "energy_meV_per_magnetic_atom": 23}, {"order": "spins opposed in half of the Fe–Fe pairs at 4.75 Å and half at 4.81 Å", "energy_meV_per_magnetic_atom": 44}, {"order": "spins opposed in all of the Fe–Fe pairs at 4.75 Å and half at 4.81 Å", "energy_meV_per_magnetic_atom": 53}]}, "ground_state": {"method": "r²SCAN", "program": "our DFT code", "energy_above_hull_meV_per_atom": 42}, "repeats": [{"of": "relaxation and ground state", "report": ["VASP relaxed MoFePt₄ again in r²SCAN, from our DFT code's structure but with its own starting spins, with VASP's own PAW files and energies of the elements. Our DFT code's values are in brackets.", "It has space group C2/m, with a = 4.738 Å (4.739 Å), b = 8.365 Å (8.366 Å), c = 4.749 Å (4.748 Å), β = 109.32° (109.26°), and no atom shifted by more than 0.001 Å within the cell.", "Formation energy: −0.309 eV per atom (−0.308).", "Volume: 14.80 Å³ per atom (14.81).", "Gap: 0.00 eV (0.00).", "Net moment: 0.00 μB per formula unit (0.00).", "Largest site moment: 3.35 μB (3.34).", "Magnetism: undecided, since the lowest states are too close to rank with confidence. One has a net moment of 3.3 μB per formula unit, and the results here are for another, which is antiferromagnetic, with no net moment. Spins are parallel out to 4.74 Å, and opposed in half of the Fe–Fe pairs at 4.81 Å and in none at 5.49 Å. The spins form (010) layers 4.2 Å apart, two up and two down. The moments within atomic spheres, whose radii are about 0.4 of each atom's shortest bond and so grow with it, are Mo ±0.27; Fe ±3.35; Pt1 ±0.11 and ±0.07; Pt2 ±0.11 and ±0.07 μB.", "This is the lowest state found from nine collinear starts. On the structure relaxed from parallel spins, rougher runs with fewer k-points give the states these energies in meV per Fe, by the share of Fe–Fe pairs that are opposed: this order (none at 4.74 Å and half at 4.81 Å), −3.8; parallel, 0; none at 4.74 Å and all at 4.81 Å, +23; half at 4.74 Å and half at 4.81 Å, +42; all at 4.74 Å and half at 4.81 Å, +52. With each relaxed and with the full k-points, this state lies 5.8 meV per Fe below parallel spins. The list leaves out further states, from +47 up."], "run_times": {"this_calculation": ["VASP, r²SCAN single point, 2 runs (6 atoms, light settings): 3.5 min (60 k-points, spin-polarised) and 5.6 min (448 k-points) on 4 vCPUs (AMD EPYC).", "VASP, r²SCAN single point, 14 runs (spin-polarised): from 5.0 min (6 atoms, 480 k-points, light settings) to 4.6 h (24 atoms, 128 k-points, light settings) on 16 vCPUs, summing to 19 h.", "VASP, r²SCAN single point (24 atoms, 140 k-points, spin-polarised): 3.9 h on 32 vCPUs (AMD EPYC).", "The learned potential PET-OMat, finite-difference Hessian to precondition DFT's relaxation, 5 runs: from 8 s (12 atoms) to 14 s (24 atoms) on 4 vCPUs, summing to 58 s.", "VASP, r²SCAN relaxation (6 atoms, 240 k-points, spin-polarised, 2 steps): 11 min on 16 vCPUs (AMD EPYC).", "VASP, r²SCAN relaxation, 4 runs (spin-polarised): from 7.2 min (6 atoms, 560 k-points, 2 steps) to 4.8 h (24 atoms, 140 k-points, 2 steps) on 32 vCPUs (AMD EPYC), summing to 5.9 h.", "VASP, r²SCAN single point, unfinished (12 atoms, 280 k-points, spin-polarised): 6.0 h on 16 vCPUs (AMD EPYC).", "VASP, r²SCAN single point with band energies (24 atoms, 140 k-points, bands at 148 k-points, spin-polarised): 5.4 h on 32 vCPUs (Intel Xeon).", "Together these used 889 vCPU-hours."]}}], "notes_on_the_results": {"notes": ["By their coarse meshes of k-points, the list's energies can be several meV off.", "Spins are parallel out to 4.74 Å, and opposed in half of the Fe–Fe pairs at 4.81 Å and in none at 5.49 Å. The spins form (010) layers 4.2 Å apart, two up and two down.", "This is the lowest state found from nine collinear starts. The list's distances and energies, per Fe, are from rougher runs with fewer k-points, on the structure relaxed from parallel spins. With the two compared states relaxed and with the full k-points, this state lies 5.8 meV per Fe below parallel spins. The list leaves out further states, from +44 up."]}}